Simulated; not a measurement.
{"formula": "MnAl", "space_group": "P4/mmm", "property": "altermagnetism and spin splitting", "method": {"name": "r²SCAN", "program": "dft", "known_error": "Its classing of a given order agreed with a second analysis for all 137 antiferromagnets in our tests, so it is as sure as the calculated order and structure."}, "notes": ["The remaining notes are on the crystal's structure and ground state.", "r²SCAN can give a metal moments that are too large, or that the real one lacks, and can choose the wrong order.", "r²SCAN's large moments on Mn made several metals' volumes over 5% too large in our tests."], "caution": "The crystal's structure or ground state is in some doubt; see the notes after the results.", "structure": {"cell": {"a": 2.784, "c": 3.583}, "sites": [["Mn", "1a", 0, 0, 0], ["Al", "1d", 0.5, 0.5, 0.5]], "relaxed_in": "r²SCAN", "starting_structure": "a calculated one from the Materials Project"}, "values": {"is_altermagnet": false, "largest_spin_moment_within_a_sphere_μB": 3.16}, "measured": ["Measured on MnAl (τ, P4/mmm): ordered moment 1.94 μB (for Mn)."], "ground_state": {"method": "r²SCAN", "program": "dft", "energy_above_hull_meV_per_atom": 0, "magnetic_order": "antiferromagnetic"}, "notes_on_the_results": {"notes": ["In the calculated order, spins are parallel out to 2.78 Å, and opposed in all of the Mn–Mn pairs at 3.58 Å and in none at 3.94 Å. The real crystal's pattern can be another.", "It isn't an altermagnet, since a translation takes one spin's atoms to the other's, which makes the two spins' bands the same at every k-point. None of the orders that were searched is one.", "The remaining notes are on the crystal's structure and ground state.", "The crystal's relaxation began in space group Pm-3m with 2 atoms in the primitive cell, and didn't keep that symmetry.", "Against the structure on which the magnetic orders were first compared, the lowest one's relaxation strains the crystal by up to 16.7%."]}}